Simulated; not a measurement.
{"formula": "Ni2AgGa2", "space_group": "P4/mbm", "property": "Bader charges", "method": {"name": "r²SCAN, with Bader's analysis of the density", "program": "our DFT code", "known_error": "In our tests on over 100 crystals, our DFT code's and VASP's mean charges of an element differed by 0.01 e in the median, and by about 0.3 e at most, in perchlorates, where our DFT code's match a calculation with all the electrons."}, "notes": ["A Bader charge is not an oxidation state: in a salt it's usually smaller, and in an alloy it also counts how the atoms share the space.", "Our own script averages the atoms' charges, and gives any maximum of the density on a bond between two like atoms of a non-metal or metalloid to those atoms.", "Electrons between the atoms, as in an electride, count as an atom's unless the density has a maximum there."], "structure": {"cell": {"a": 6.969, "c": 2.739}, "sites": [["Ni", "4g", 0.1483, 0.6483, 0], ["Ag", "2b", 0, 0, 0.5], ["Ga", "4h", 0.3545, 0.8545, 0.5]], "relaxed_in": "r²SCAN", "starting_structure": "a calculated one from the Alexandria database"}, "values": {"mean_charges_e": {"Ni": -0.26, "Ag": -0.03, "Ga": 0.28}, "mean_basin_volumes_Å3": {"Ni": 12.6, "Ag": 16.5, "Ga": 12.4}}, "ground_state": {"method": "r²SCAN", "program": "our DFT code", "energy_above_hull_meV_per_atom": 89, "magnetic_order": "none"}, "run_times": {"this_property": ["Our DFT code, r²SCAN single point with Bader charges (10 atoms, 648 k-points): 35 s on 4 vCPUs (Intel Xeon)."]}}